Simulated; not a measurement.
{"formula": "BaNiIrGe2", "space_group": "I-4m2", "property": "orbital make-up of the electronic states", "method": {"name": "r²SCAN, with Löwdin's projections of the states", "program": "our DFT code", "known_error": "In our tests on 61 crystals, our DFT code and VASP agreed within 0.05 eV on a centre and 1 point on a share nine times in ten, but another choice of orbitals often changes a share by 10 to 60% of itself, and typically moves a centre by 0.1 eV, or by 0.3 for an early metal's d and 0.7 for a metal's p."}, "notes": ["Our DFT code projects the states on free atoms' orbitals, made orthogonal by Löwdin's method, and our own script averages over energy, so counts and shares are approximate.", "A shell's centre is the mean energy of the middle 80% of its filled states, over all its element's atoms, and its marks are the means around their 10% and 90% points. Its count includes its share of the bonds, so a formally empty shell has one too.", "Energies are from the Fermi level, and states are counted down to −12 eV, or −17 for Ba 5p, Ge 4s and Ge 4p. A shell may have gaps between its marks, so its centre is a mean and needn't be a level. Weight in a distant band can pull a mark far out, and the centre too.", "Densities of states are of both spins, and are converged to about 5%, except beside narrow peaks and in dips. Those at the Fermi level are averaged over about 0.1 eV, so beside a steep edge they take in its tail.", "The rest of the states lies in shells that aren't named, such as most elements' outer s, or in no orbital, as between the atoms. Most metals' empty p shells aren't projected on, so their neighbours' counts and shares take in part of that weight.", "The empty d shell of Ba is projected on for the shares, and not for the counts.", "The d shell of Ba is wide enough to take in part of the neighbours' states, so its weight at the Fermi level can be too high.", "These states are calculated without spin–orbit coupling, which would split Ba 5p and Ir 5d."], "structure": {"cell": {"a": 3.988, "c": 13.187}, "sites": [["Ba", "2a", 0, 0, 0], ["Ni", "2c", 0, 0.5, 0.25], ["Ir", "2d", 0, 0.5, 0.75], ["Ge", "4e", 0, 0, 0.3519]], "relaxed_in": "r²SCAN", "starting_structure": "a calculated one from the Alexandria database"}, "values": {"filled_shells": {"Ba 5p": {"electrons_per_atom": 6.0, "centre_eV": -14.16, "lower_mark_eV": -14.6, "upper_mark_eV": -13.4}, "Ni 3d": {"electrons_per_atom": 8.9, "centre_eV": -2.26, "lower_mark_eV": -3.8, "upper_mark_eV": -1.4}, "Ir 5d": {"electrons_per_atom": 8.1, "centre_eV": -3.46, "lower_mark_eV": -5.7, "upper_mark_eV": -1.5}, "Ge 4s": {"electrons_per_atom": 1.6, "centre_eV": -9.08, "lower_mark_eV": -10.6, "upper_mark_eV": -3.4}, "Ge 4p": {"electrons_per_atom": 3.2, "centre_eV": -3.45, "lower_mark_eV": -6.0, "upper_mark_eV": -1.0}}, "states_at_the_fermi_level_per_eV_per_atom": 0.48, "mean_states_per_eV_per_atom_in_ranges_from_the_fermi_level": {"−1.5 to 0 eV": 0.39, "−0.3 to 0 eV": 0.33, "0 to 0.3 eV": 0.7, "0 to 1.5 eV": 0.63}, "shares_at_the_fermi_level_percent": {"Ge 4p": 28, "Ni 3d": 22, "Ir 5d": 20, "Ba 5d": 19, "Ge 4s": 3, "the rest": 9}, "states_at_the_fermi_level_per_eV_per_atom_of_its_element": {"Ba 5d": 0.46, "Ni 3d": 0.52, "Ir 5d": 0.48, "Ge 4s": 0.031, "Ge 4p": 0.34}}, "ground_state": {"method": "r²SCAN", "program": "our DFT code", "energy_above_hull_meV_per_atom": 39, "magnetic_order": "none"}, "notes_on_the_results": {"notes": ["Within 1.5 eV of the Fermi level the density of states, per eV and atom and averaged over about 0.1 eV, is highest (1.25) at the lower end of that range. Within 1.5 eV of the Fermi level it is lowest (0.25) at −0.30 eV."]}, "run_times": {"this_property": ["Our DFT code, r²SCAN single point with density of states, 2 runs (5 atoms, 9×9×9 k-mesh, 17×17×17 k-mesh for the density of states): 14 to 27 s each on 16 vCPUs (AMD EPYC).", "Of these, the runs added for the analysis of the shells (methods run: r²SCAN) used 7.2 vCPU-minutes.", "Of these, the runs added for the analysis of the Fermi level (methods run: r²SCAN) used 3.7 vCPU-minutes.", "A calculation may also rest on runs that weren't added for it."]}}